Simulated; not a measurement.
{"formula": "K2Cd(SeO3)2", "space_group": "R-3m", "property": "elastic stiffness", "method": {"name": "r²SCAN, from the stresses under strains of about 1% with the atoms relaxed, at 0 K", "program": "dft", "known_error": "In our tests of r²SCAN on semiconductors and insulators without moments, the bulk modulus was typically 6% from the measured one (167 crystals), and the shear modulus 4%, mostly too high (57)."}, "notes": ["The constants are the independent ones, in Voigt's notation, with x along a and y in the plane of a and b.", "The first three moduli are a polycrystal's, as Hill's means of Reuss's and Voigt's bounds, and they give the sound speeds and the Debye temperature. The hydrostatic bulk modulus is a single crystal's, in the limit of zero pressure. The minimum conductivity is Cahill's estimate of what vibrations alone would carry in the same solid fully disordered, at high temperature, and isn't the crystal's.", "An elastically stable crystal can still have unstable vibrations.", "The remaining notes are on the crystal's structure and ground state.", "The gap in r²SCAN is typically 20 to 30% too narrow, by our tests."], "structure": {"cell": {"a": 5.699, "c": 18.914}, "sites": [["K", "6c", 0, 0, 0.196], ["Cd", "3a", 0, 0, 0], ["Se", "6c", 0, 0, 0.3762], ["O", "18h", 0.1561, 0.8439, 0.5861]], "relaxed_in": "r²SCAN", "starting_structure": "a measured one from the Crystallography Open Database"}, "values": {"bulk_modulus_GPa": 50.7, "shear_modulus_GPa": 22.6, "young_modulus_GPa": 59.0, "poisson_ratio": 0.31, "elastically_stable": true, "elastic_constants_GPa": {"C11": 108, "C12": 43.6, "C13": 24.6, "C33": 70.9, "C44": 13.5, "C14": -1.0}, "density_g_per_cm3": 4.16, "hydrostatic_bulk_modulus_GPa": 48.9, "bulk_modulus_bounds_GPa": [48.9, 52.5], "shear_modulus_bounds_GPa": [20.5, 24.7], "universal_anisotropy_index": 1.1, "bulk_over_shear_modulus": 2.24, "young_moduli_along_x_y_z_GPa": [86.7, 86.7, 62.9], "linear_compressibilities_along_x_y_z_per_TPa": [4.86, 4.86, 10.7], "longitudinal_sound_speed_km_per_s": 4.4, "transverse_sound_speed_km_per_s": 2.33, "mean_sound_speed_km_per_s": 2.6, "debye_temperature_K": 307, "minimum_lattice_thermal_conductivity_W_per_m_K": 0.79}, "ground_state": {"method": "r²SCAN", "program": "dft", "energy_above_hull_meV_per_atom": 0, "magnetic_order": "none"}, "run_times": {"this_property": ["r²SCAN relaxation in a fixed cell for the elastic constants, 4 runs (11 atoms, 100 k-points): from 11 s (5 steps) to 14 s (6 steps) on 16 vCPUs (AMD EPYC), summing to 50 s.", "r²SCAN relaxation in a fixed cell for the elastic constants (11 atoms, 100 k-points, 2 steps): 11 s on 4 vCPUs (AMD EPYC).", "Together these used 14 vCPU-minutes."]}}